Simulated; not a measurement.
{"material": "amorphous Sn₀.₆Hf₀.₄O₁.₄₅N₀.₃₆ on GaN", "family": "amorphous insulators on GaN and silicon carbide", "design": {"channel": "GaN", "host": "Sn", "guest": "Hf", "share": 0.4, "nitrogen": 0.2}, "what": "one periodic stack of amorphous Sn₀.₆Hf₀.₄O₁.₄₅N₀.₃₆ and GaN(0001), with two interfaces", "formula": "Ga120Hf16Sn24H18N136O65", "method": "Quenched from the melt with the learned potential PET-MAD, and partly relaxed in r²SCAN with the channel's inner planes held. The barriers use this stack's line-up, HSE06 edges for the channel, and dielectric-dependent PBE0 edges for the vibrating glass. The channel is two mirrored halves, whose backs are capped with hydrogen and face each other across a gap.", "check_against_measurements": {"summary": "Barriers for holes were compared with 18 photoemission values from three groups, mostly of simple oxides on GaN. A change of insulator within one group's values was 0.63 eV off, against 1.03 eV for predicting no change, but among the metal oxides alone it was hardly better than predicting no change. Barriers for electrons failed the same check (1.6 eV off, no better than no change), and oxynitrides, the interface's own dipole and the other properties are unchecked.", "properties": {"barrier for holes": {"bar": "missed, with an error in a change of 0.63 eV, where 0.5 was allowed and predicting no change gives 1.03", "least_change_taken_as_resolved": "0.65 eV"}}, "failed": {"barrier for electrons": "an error in a change of 1.63 eV, against a bar of 0.50 and 1.60 for predicting no change"}}, "caveats": ["By our own rule, a cell is partly crystallised if its cations' strongest Bragg peak is over half a perfect crystal's. Glassy ones have 0.15 to 0.4 of it, and some lie between.", "The hybrid's gaps of these glasses can miss those of real films by about 2 eV either way. Silica's is 9.9 eV against a measured 8.9 (Afanas'ev and Stesmans, 2000), and MgO's barriers on GaN are 2.3 eV for holes and 0.1 for electrons, against a measured 1.2 and 2.8 (Supardan and colleagues, 2019)."], "caution": "Some of these results are doubtful; see the notes after them.", "quench_ps": 13.8, "partly_crystallised": false, "strongest_bragg_peak_of_the_cations": 0.221, "barriers_ev": {"electrons": 0.304, "holes": -0.76}, "r2scan_gap_at_one_k_point_ev": 1.022, "largest_force_left_ev_angstrom": 0.059, "structure_from_learned_potential": {"lattice_angstrom": [[9.567, 5.524, 0.0], [-9.567, 5.524, 0.0], [0.0, 0.0, 46.646]], "sites_fractional": [["Ga", 0.9998, 0.5003, 0.6035], ["Ga", 0.1661, 0.8333, 0.6025], ["Ga", 0.9997, 0.0043, 0.6002], ["Ga", 0.1672, 0.339, 0.6009], ["Ga", 0.3334, 0.6671, 0.6022], ["Ga", 0.334, 0.1678, 0.6004], ["Ga", 0.5004, 0.5008, 0.6017], ["Ga", 0.6711, 0.8355, 0.6016], ["Ga", 0.4977, 0.9978, 0.6009], ["Ga", 0.666, 0.3356, 0.6004], ["Ga", 0.8302, 0.6671, 0.6023], ["Ga", 0.8286, 0.1686, 0.5985], ["N", 0.1661, 0.6675, 0.5884], ["N", 0.3305, 0.9978, 0.5874], ["N", 0.1681, 0.1712, 0.5878], ["N", 0.3342, 0.5027, 0.5879], ["N", 0.5011, 0.8329, 0.5885], ["N", 0.4987, 0.3336, 0.5869], ["N", 0.6672, 0.6674, 0.5874], ["N", 0.835, 0.0036, 0.5863], ["N", 0.6595, 0.1662, 0.5869], ["N", 0.8347, 0.5023, 0.5885], ["N", 0.9989, 0.8344, 0.5889], ["N", 0.0001, 0.3377, 0.587], ["Ga", 0.1664, 0.6666, 0.5465], ["Ga", 0.3328, 0.9993, 0.5458], ["Ga", 0.167, 0.1676, 0.5458], ["Ga", 0.3338, 0.5006, 0.5461], ["Ga", 0.5001, 0.8329, 0.5462], ["Ga", 0.4998, 0.3335, 0.5456], ["Ga", 0.6668, 0.6666, 0.546], ["Ga", 0.8334, 0.0, 0.5452], ["Ga", 0.6652, 0.1665, 0.5453], ["Ga", 0.8343, 0.5006, 0.5463], ["Ga", 1.0, 0.8331, 0.5463], ["Ga", 0.0005, 0.3349, 0.5457], ["N", 0.0, 0.5, 0.5321], ["N", 0.1667, 0.8333, 0.5321], ["N", 0.0, 0.0, 0.5321], ["N", 0.1667, 0.3333, 0.5321], ["N", 0.3333, 0.6667, 0.5321], ["N", 0.3333, 0.1667, 0.5321], ["N", 0.5, 0.5, 0.5321], ["N", 0.6667, 0.8333, 0.5321], ["N", 0.5, 0.0, 0.5321], ["N", 0.6667, 0.3333, 0.5321], ["N", 0.8333, 0.6667, 0.5321], ["N", 0.8333, 0.1667, 0.5321], ["Ga", 0.0, 0.5, 0.4901], ["Ga", 0.1667, 0.8333, 0.4901], ["Ga", 0.0, 0.0, 0.4901], ["Ga", 0.1667, 0.3333, 0.4901], ["Ga", 0.3333, 0.6667, 0.4901], ["Ga", 0.3333, 0.1667, 0.4901], ["Ga", 0.5, 0.5, 0.4901], ["Ga", 0.6667, 0.8333, 0.4901], ["Ga", 0.5, 0.0, 0.4901], ["Ga", 0.6667, 0.3333, 0.4901], ["Ga", 0.8333, 0.6667, 0.4901], ["Ga", 0.8333, 0.1667, 0.4901], ["N", 0.1667, 0.6667, 0.4764], ["N", 0.3333, 1.0, 0.4764], ["N", 0.1667, 0.1667, 0.4764], ["N", 0.3333, 0.5, 0.4764], ["N", 0.5, 0.8333, 0.4764], ["N", 0.5, 0.3333, 0.4764], ["N", 0.6667, 0.6667, 0.4764], ["N", 0.8333, 1.0, 0.4764], ["N", 0.6667, 0.1667, 0.4764], ["N", 0.8333, 0.5, 0.4764], ["N", 0.0, 0.8333, 0.4764], ["N", 1.0, 0.3333, 0.4764], ["Ga", 0.1667, 0.6667, 0.4345], ["Ga", 0.3333, 1.0, 0.4345], ["Ga", 0.1667, 0.1667, 0.4345], ["Ga", 0.3333, 0.5, 0.4345], ["Ga", 0.5, 0.8333, 0.4345], ["Ga", 0.5, 0.3333, 0.4345], ["Ga", 0.6667, 0.6667, 0.4345], ["Ga", 0.8333, 1.0, 0.4345], ["Ga", 0.6667, 0.1667, 0.4345], ["Ga", 0.8333, 0.5, 0.4345], ["Ga", 0.0, 0.8333, 0.4345], ["Ga", 1.0, 0.3333, 0.4345], ["N", 0.0, 0.5, 0.4207], ["N", 0.1667, 0.8333, 0.4207], ["N", 0.0, 0.0, 0.4207], ["N", 0.1667, 0.3333, 0.4207], ["N", 0.3333, 0.6667, 0.4207], ["N", 0.3333, 0.1667, 0.4207], ["N", 0.5, 0.5, 0.4207], ["N", 0.6667, 0.8333, 0.4207], ["N", 0.5, 0.0, 0.4207], ["N", 0.6667, 0.3333, 0.4207], ["N", 0.8333, 0.6667, 0.4207], ["N", 0.8333, 0.1667, 0.4207], ["Ga", 0.0, 0.5, 0.3788], ["Ga", 0.1667, 0.8333, 0.3788], ["Ga", 0.0, 0.0, 0.3788], ["Ga", 0.1667, 0.3333, 0.3788], ["Ga", 0.3333, 0.6667, 0.3788], ["Ga", 0.3333, 0.1667, 0.3788], ["Ga", 0.5, 0.5, 0.3788], ["Ga", 0.6667, 0.8333, 0.3788], ["Ga", 0.5, 0.0, 0.3788], ["Ga", 0.6667, 0.3333, 0.3788], ["Ga", 0.8333, 0.6667, 0.3788], ["Ga", 0.8333, 0.1667, 0.3788], ["N", 0.1667, 0.6667, 0.3651], ["N", 0.3333, 1.0, 0.3651], ["N", 0.1667, 0.1667, 0.3651], ["N", 0.3333, 0.5, 0.3651], ["N", 0.5, 0.8333, 0.3651], ["N", 0.5, 0.3333, 0.3651], ["N", 0.6667, 0.6667, 0.3651], ["N", 0.8333, 1.0, 0.3651], ["N", 0.6667, 0.1667, 0.3651], ["N", 0.8333, 0.5, 0.3651], ["N", 0.0, 0.8333, 0.3651], ["N", 1.0, 0.3333, 0.3651], ["H", 0.3333, 1.0, 0.3432], ["H", 0.1667, 0.1667, 0.3432], ["H", 0.3333, 0.5, 0.3432], ["H", 0.5, 0.8333, 0.3432], ["H", 0.6667, 0.6667, 0.3432], ["H", 0.6667, 0.1667, 0.3432], ["H", 0.8333, 0.5, 0.3432], ["H", 0.0, 0.8333, 0.3432], ["H", 1.0, 0.3333, 0.3432], ["Ga", 0.9943, 0.4908, 0.9978], ["Ga", 0.1601, 0.8227, 0.0002], ["Ga", 0.9992, 0.9973, 0.0025], ["Ga", 0.1651, 0.3288, 0.0007], ["Ga", 0.332, 0.6601, 0.9982], ["Ga", 0.3273, 0.1563, 0.0004], ["Ga", 0.4931, 0.495, 0.0018], ["Ga", 0.6662, 0.8268, 0.0002], ["Ga", 0.5017, 0.9958, 0.0007], ["Ga", 0.6573, 0.3322, 0.9984], ["Ga", 0.8333, 0.6623, 0.0012], ["Ga", 0.8296, 0.1607, 0.0021], ["N", 0.1625, 0.6575, 0.0124], ["N", 0.3302, 0.9902, 0.013], ["N", 0.1661, 0.1616, 0.015], ["N", 0.329, 0.4965, 0.0147], ["N", 0.4997, 0.8283, 0.0134], ["N", 0.4915, 0.3263, 0.0136], ["N", 0.665, 0.6607, 0.0139], ["N", 0.8299, 0.9938, 0.0145], ["N", 0.6624, 0.1669, 0.0137], ["N", 0.8291, 0.4933, 0.0133], ["N", 0.9997, 0.8296, 0.0146], ["N", 0.9972, 0.3289, 0.0137], ["Ga", 0.1663, 0.6648, 0.0548], ["Ga", 0.3329, 0.9986, 0.0554], ["Ga", 0.1671, 0.1665, 0.0562], ["Ga", 0.3326, 0.4999, 0.0559], ["Ga", 0.4997, 0.8322, 0.0554], ["Ga", 0.4993, 0.3323, 0.0556], ["Ga", 0.6669, 0.6663, 0.0558], ["Ga", 0.8326, 0.999, 0.0562], ["Ga", 0.6658, 0.1673, 0.0556], ["Ga", 0.8331, 0.4986, 0.0552], ["Ga", 0.0005, 0.8328, 0.0562], ["Ga", 0.0001, 0.3336, 0.0555], ["N", 0.0, 0.5, 0.0694], ["N", 0.1667, 0.8333, 0.0694], ["N", 0.0, 0.0, 0.0694], ["N", 0.1667, 0.3333, 0.0694], ["N", 0.3333, 0.6667, 0.0694], ["N", 0.3333, 0.1667, 0.0694], ["N", 0.5, 0.5, 0.0694], ["N", 0.6667, 0.8333, 0.0694], ["N", 0.5, 0.0, 0.0694], ["N", 0.6667, 0.3333, 0.0694], ["N", 0.8333, 0.6667, 0.0694], ["N", 0.8333, 0.1667, 0.0694], ["Ga", 0.0, 0.5, 0.1114], ["Ga", 0.1667, 0.8333, 0.1114], ["Ga", 0.0, 0.0, 0.1114], ["Ga", 0.1667, 0.3333, 0.1114], ["Ga", 0.3333, 0.6667, 0.1114], ["Ga", 0.3333, 0.1667, 0.1114], ["Ga", 0.5, 0.5, 0.1114], ["Ga", 0.6667, 0.8333, 0.1114], ["Ga", 0.5, 0.0, 0.1114], ["Ga", 0.6667, 0.3333, 0.1114], ["Ga", 0.8333, 0.6667, 0.1114], ["Ga", 0.8333, 0.1667, 0.1114], ["N", 0.1667, 0.6667, 0.1251], ["N", 0.3333, 1.0, 0.1251], ["N", 0.1667, 0.1667, 0.1251], ["N", 0.3333, 0.5, 0.1251], ["N", 0.5, 0.8333, 0.1251], ["N", 0.5, 0.3333, 0.1251], ["N", 0.6667, 0.6667, 0.1251], ["N", 0.8333, 1.0, 0.1251], ["N", 0.6667, 0.1667, 0.1251], ["N", 0.8333, 0.5, 0.1251], ["N", 0.0, 0.8333, 0.1251], ["N", 1.0, 0.3333, 0.1251], ["Ga", 0.1667, 0.6667, 0.167], ["Ga", 0.3333, 1.0, 0.167], ["Ga", 0.1667, 0.1667, 0.167], ["Ga", 0.3333, 0.5, 0.167], ["Ga", 0.5, 0.8333, 0.167], ["Ga", 0.5, 0.3333, 0.167], ["Ga", 0.6667, 0.6667, 0.167], ["Ga", 0.8333, 1.0, 0.167], ["Ga", 0.6667, 0.1667, 0.167], ["Ga", 0.8333, 0.5, 0.167], ["Ga", 0.0, 0.8333, 0.167], ["Ga", 1.0, 0.3333, 0.167], ["N", 0.0, 0.5, 0.1808], ["N", 0.1667, 0.8333, 0.1808], ["N", 0.0, 0.0, 0.1808], ["N", 0.1667, 0.3333, 0.1808], ["N", 0.3333, 0.6667, 0.1808], ["N", 0.3333, 0.1667, 0.1808], ["N", 0.5, 0.5, 0.1808], ["N", 0.6667, 0.8333, 0.1808], ["N", 0.5, 0.0, 0.1808], ["N", 0.6667, 0.3333, 0.1808], ["N", 0.8333, 0.6667, 0.1808], ["N", 0.8333, 0.1667, 0.1808], ["Ga", 0.0, 0.5, 0.2227], ["Ga", 0.1667, 0.8333, 0.2227], ["Ga", 0.0, 0.0, 0.2227], ["Ga", 0.1667, 0.3333, 0.2227], ["Ga", 0.3333, 0.6667, 0.2227], ["Ga", 0.3333, 0.1667, 0.2227], ["Ga", 0.5, 0.5, 0.2227], ["Ga", 0.6667, 0.8333, 0.2227], ["Ga", 0.5, 0.0, 0.2227], ["Ga", 0.6667, 0.3333, 0.2227], ["Ga", 0.8333, 0.6667, 0.2227], ["Ga", 0.8333, 0.1667, 0.2227], ["N", 0.1667, 0.6667, 0.2364], ["N", 0.3333, 1.0, 0.2364], ["N", 0.1667, 0.1667, 0.2364], ["N", 0.3333, 0.5, 0.2364], ["N", 0.5, 0.8333, 0.2364], ["N", 0.5, 0.3333, 0.2364], ["N", 0.6667, 0.6667, 0.2364], ["N", 0.8333, 1.0, 0.2364], ["N", 0.6667, 0.1667, 0.2364], ["N", 0.8333, 0.5, 0.2364], ["N", 0.0, 0.8333, 0.2364], ["N", 1.0, 0.3333, 0.2364], ["H", 0.3333, 1.0, 0.2583], ["H", 0.1667, 0.1667, 0.2583], ["H", 0.3333, 0.5, 0.2583], ["H", 0.5, 0.8333, 0.2583], ["H", 0.6667, 0.6667, 0.2583], ["H", 0.6667, 0.1667, 0.2583], ["H", 0.8333, 0.5, 0.2583], ["H", 0.0, 0.8333, 0.2583], ["H", 1.0, 0.3333, 0.2583], ["Hf", 0.1634, 0.1653, 0.9372], ["Sn", 0.3478, 0.3469, 0.7131], ["N", 0.704, 0.1676, 0.9104], ["N", 0.1744, 0.6777, 0.6913], ["Hf", 0.6684, 0.9863, 0.9318], ["Sn", 0.3903, 0.6473, 0.8026], ["O", 0.6592, 0.6733, 0.6894], ["N", 0.1831, 0.2801, 0.7418], ["O", 0.5024, 0.987, 0.9599], ["Sn", 0.6384, 0.5005, 0.6661], ["N", 0.9096, 0.7105, 0.9048], ["Sn", 0.4949, 0.6623, 0.9364], ["O", 0.1386, 0.6723, 0.9002], ["N", 0.8, 0.6418, 0.7555], ["N", 0.5876, 0.5798, 0.9086], ["O", 0.185, 0.5531, 0.8183], ["O", 0.2714, 0.8131, 0.7934], ["O", 0.4671, 0.5166, 0.8039], ["Sn", 0.7684, 0.2212, 0.8702], ["O", 0.0871, 0.2156, 0.903], ["Hf", 0.0694, 0.9738, 0.8215], ["O", 0.8618, 0.1179, 0.8579], ["O", 0.7409, 0.8464, 0.8647], ["O", 0.923, 0.4107, 0.875], ["O", 0.4851, 0.9645, 0.7414], ["N", 0.5106, 0.3203, 0.6926], ["O", 0.6744, 0.7923, 0.7966], ["O", 0.4812, 0.9937, 0.6413], ["O", 0.666, 0.8506, 0.7375], ["Sn", 0.1227, 0.5438, 0.8642], ["O", 0.1612, 0.834, 0.6431], ["O", 0.2536, 0.4812, 0.8733], ["O", 0.8177, 0.1847, 0.6367], ["N", 0.5173, 0.5055, 0.735], ["Hf", 0.7984, 0.9711, 0.7714], ["O", 0.879, 0.4264, 0.8012], ["N", 0.9804, 0.4722, 0.9563], ["O", 0.1728, 0.1643, 0.6901], ["O", 0.1599, 0.8091, 0.9585], ["Sn", 0.0062, 0.6381, 0.9338], ["O", 0.0768, 0.6457, 0.7588], ["O", 0.2437, 0.9569, 0.8431], ["Hf", 0.2778, 0.7938, 0.7519], ["O", 0.6157, 0.1372, 0.6948], ["O", 0.676, 0.8197, 0.9596], ["Sn", 0.3344, 0.9679, 0.9407], ["O", 0.5195, 0.8233, 0.9131], ["O", 0.1317, 0.1446, 0.8534], ["O", 0.9925, 0.8398, 0.6835], ["O", 0.4247, 0.3339, 0.8513], ["Sn", 0.3474, 0.8289, 0.6682], ["Hf", 0.1702, 0.0145, 0.6672], ["Hf", 0.7226, 0.6338, 0.7985], ["O", 0.8293, 0.9648, 0.916], ["O", 0.8651, 0.6818, 0.9619], ["Hf", 0.9919, 0.6535, 0.6712], ["O", 0.3441, 0.6576, 0.9593], ["O", 0.0055, 0.0006, 0.963], ["O", 0.0151, 0.0278, 0.6407], ["O", 0.9043, 0.9972, 0.8117], ["Sn", 0.9964, 0.8016, 0.7543], ["N", 0.9774, 0.9892, 0.7522], ["O", 0.3417, 0.0098, 0.6872], ["Sn", 0.8021, 0.3056, 0.9419], ["O", 0.4994, 0.8284, 0.693], ["N", 0.6414, 0.3303, 0.957], ["Sn", 0.4121, 0.9648, 0.8233], ["O", 0.011, 0.5218, 0.6434], ["O", 0.7046, 0.8608, 0.6393], ["O", 0.6294, 0.423, 0.7899], ["O", 0.6614, 0.2806, 0.7455], ["O", 0.7335, 0.5906, 0.8399], ["N", 0.9789, 0.7775, 0.7999], ["Sn", 0.5441, 0.4062, 0.9327], ["Hf", 0.1311, 0.8438, 0.8792], ["O", 0.9833, 0.8785, 0.8592], ["Sn", 0.4423, 0.3116, 0.8103], ["Hf", 0.5023, 0.6678, 0.7222], ["Sn", 0.8127, 0.8371, 0.6692], ["O", 0.3096, 0.1195, 0.9599], ["O", 0.3174, 0.9621, 0.9002], ["Hf", 0.701, 0.947, 0.8323], ["O", 0.73, 0.0861, 0.7952], ["N", 0.4818, 0.8237, 0.8274], ["Hf", 0.271, 0.3129, 0.8753], ["O", 0.825, 0.6625, 0.6431], ["O", 0.353, 0.2862, 0.914], ["Sn", 0.6804, 0.4688, 0.7324], ["O", 0.3805, 0.674, 0.7581], ["O", 0.4861, 0.4996, 0.9621], ["N", 0.2113, 0.9394, 0.743], ["O", 0.6556, 0.3423, 0.6403], ["Sn", 0.669, 0.0012, 0.7109], ["O", 0.3199, 0.6657, 0.6421], ["O", 0.3324, 0.1451, 0.6399], ["Sn", 0.0026, 0.1611, 0.721], ["Sn", 0.7418, 0.6722, 0.8769], ["Sn", 0.699, 0.2622, 0.7883], ["Hf", 0.4645, 0.1174, 0.7262], ["Sn", 0.1788, 0.5042, 0.6709], ["O", 0.1445, 0.3446, 0.6406], ["Sn", 0.5139, 0.1742, 0.662], ["O", 0.2334, 0.1505, 0.8007], ["O", 0.1684, 0.3022, 0.9629], ["O", 0.4981, 0.4962, 0.6401], ["Sn", 0.8887, 0.8413, 0.9364], ["O", 0.7986, 0.143, 0.9631], ["O", 0.0251, 0.3206, 0.6903], ["Hf", 0.9606, 0.0349, 0.8794], ["O", 0.822, 0.1278, 0.7407], ["O", 0.6112, 0.0698, 0.8491], ["N", 0.4963, 0.155, 0.8032], ["O", 0.3938, 0.226, 0.746], ["Hf", 0.1956, 0.1141, 0.7592], ["O", 0.079, 0.6826, 0.847], ["O", 0.0818, 0.977, 0.9108], ["N", 0.8546, 0.0263, 0.6893], ["Hf", 0.045, 0.6215, 0.8024], ["O", 0.8085, 0.5284, 0.6931], ["O", 0.3365, 0.5156, 0.6951], ["Sn", 0.9641, 0.1794, 0.6578]]}, "structure_after_r2scan": {"lattice_angstrom": [[9.567, 5.524, 0.0], [-9.567, 5.524, 0.0], [0.0, 0.0, 46.646]], "sites_fractional": [["Ga", 0.001, 0.5016, 0.6034], ["Ga", 0.1669, 0.8342, 0.6025], ["Ga", 0.0006, 0.005, 0.6003], ["Ga", 0.1684, 0.3399, 0.6008], ["Ga", 0.3347, 0.6682, 0.6022], ["Ga", 0.335, 0.1686, 0.6003], ["Ga", 0.5018, 0.502, 0.6019], ["Ga", 0.6722, 0.8364, 0.6017], ["Ga", 0.4988, 0.9989, 0.6008], ["Ga", 0.6675, 0.3371, 0.6004], ["Ga", 0.8317, 0.6682, 0.6022], ["Ga", 0.8299, 0.1697, 0.5988], ["N", 0.1673, 0.6686, 0.5884], ["N", 0.3315, 0.9987, 0.5874], ["N", 0.1689, 0.172, 0.5879], ["N", 0.3355, 0.5037, 0.588], ["N", 0.5023, 0.834, 0.5885], ["N", 0.4999, 0.3347, 0.587], ["N", 0.6684, 0.6683, 0.5874], ["N", 0.8362, 0.0048, 0.5865], ["N", 0.6613, 0.1676, 0.587], ["N", 0.8361, 0.5036, 0.5885], ["N", 0.0, 0.8357, 0.5888], ["N", 0.0012, 0.3388, 0.5872], ["Ga", 0.1666, 0.6668, 0.5465], ["Ga", 0.3328, 0.9994, 0.5459], ["Ga", 0.1671, 0.1678, 0.5458], ["Ga", 0.334, 0.5008, 0.5461], ["Ga", 0.5004, 0.8331, 0.5463], ["Ga", 0.5, 0.3338, 0.5457], ["Ga", 0.667, 0.6668, 0.5461], ["Ga", 0.8336, 0.0003, 0.5454], ["Ga", 0.6654, 0.1667, 0.5454], ["Ga", 0.8344, 0.5009, 0.5463], ["Ga", 1.0, 0.8332, 0.5464], ["Ga", 0.0006, 0.335, 0.5458], ["N", 0.0, 0.5, 0.5321], ["N", 0.1667, 0.8333, 0.5321], ["N", 0.0, 0.0, 0.5321], ["N", 0.1667, 0.3333, 0.5321], ["N", 0.3333, 0.6667, 0.5321], ["N", 0.3333, 0.1667, 0.5321], ["N", 0.5, 0.5, 0.5321], ["N", 0.6667, 0.8333, 0.5321], ["N", 0.5, 0.0, 0.5321], ["N", 0.6667, 0.3333, 0.5321], ["N", 0.8333, 0.6667, 0.5321], ["N", 0.8333, 0.1667, 0.5321], ["Ga", 0.0, 0.5, 0.4901], ["Ga", 0.1667, 0.8333, 0.4901], ["Ga", 0.0, 0.0, 0.4901], ["Ga", 0.1667, 0.3333, 0.4901], ["Ga", 0.3333, 0.6667, 0.4901], ["Ga", 0.3333, 0.1667, 0.4901], ["Ga", 0.5, 0.5, 0.4901], ["Ga", 0.6667, 0.8333, 0.4901], ["Ga", 0.5, 0.0, 0.4901], ["Ga", 0.6667, 0.3333, 0.4901], ["Ga", 0.8333, 0.6667, 0.4901], ["Ga", 0.8333, 0.1667, 0.4901], ["N", 0.1667, 0.6667, 0.4764], ["N", 0.3333, 1.0, 0.4764], ["N", 0.1667, 0.1667, 0.4764], ["N", 0.3333, 0.5, 0.4764], ["N", 0.5, 0.8333, 0.4764], ["N", 0.5, 0.3333, 0.4764], ["N", 0.6667, 0.6667, 0.4764], ["N", 0.8333, 1.0, 0.4764], ["N", 0.6667, 0.1667, 0.4764], ["N", 0.8333, 0.5, 0.4764], ["N", 0.0, 0.8333, 0.4764], ["N", 1.0, 0.3333, 0.4764], ["Ga", 0.1667, 0.6667, 0.4345], ["Ga", 0.3333, 1.0, 0.4345], ["Ga", 0.1667, 0.1667, 0.4345], ["Ga", 0.3333, 0.5, 0.4345], ["Ga", 0.5, 0.8333, 0.4345], ["Ga", 0.5, 0.3333, 0.4345], ["Ga", 0.6667, 0.6667, 0.4345], ["Ga", 0.8333, 1.0, 0.4345], ["Ga", 0.6667, 0.1667, 0.4345], ["Ga", 0.8333, 0.5, 0.4345], ["Ga", 0.0, 0.8333, 0.4345], ["Ga", 1.0, 0.3333, 0.4345], ["N", 0.0, 0.5, 0.4207], ["N", 0.1667, 0.8333, 0.4207], ["N", 0.0, 0.0, 0.4207], ["N", 0.1667, 0.3333, 0.4207], ["N", 0.3333, 0.6667, 0.4207], ["N", 0.3333, 0.1667, 0.4207], ["N", 0.5, 0.5, 0.4207], ["N", 0.6667, 0.8333, 0.4207], ["N", 0.5, 0.0, 0.4207], ["N", 0.6667, 0.3333, 0.4207], ["N", 0.8333, 0.6667, 0.4207], ["N", 0.8333, 0.1667, 0.4207], ["Ga", 0.0, 0.5, 0.3788], ["Ga", 0.1667, 0.8333, 0.3788], ["Ga", 0.0, 0.0, 0.3788], ["Ga", 0.1667, 0.3333, 0.3788], ["Ga", 0.3333, 0.6667, 0.3788], ["Ga", 0.3333, 0.1667, 0.3788], ["Ga", 0.5, 0.5, 0.3788], ["Ga", 0.6667, 0.8333, 0.3788], ["Ga", 0.5, 0.0, 0.3788], ["Ga", 0.6667, 0.3333, 0.3788], ["Ga", 0.8333, 0.6667, 0.3788], ["Ga", 0.8333, 0.1667, 0.3788], ["N", 0.1667, 0.6667, 0.3651], ["N", 0.3333, 1.0, 0.3651], ["N", 0.1667, 0.1667, 0.3651], ["N", 0.3333, 0.5, 0.3651], ["N", 0.5, 0.8333, 0.3651], ["N", 0.5, 0.3333, 0.3651], ["N", 0.6667, 0.6667, 0.3651], ["N", 0.8333, 1.0, 0.3651], ["N", 0.6667, 0.1667, 0.3651], ["N", 0.8333, 0.5, 0.3651], ["N", 0.0, 0.8333, 0.3651], ["N", 1.0, 0.3333, 0.3651], ["H", 0.3333, 1.0, 0.3432], ["H", 0.1667, 0.1667, 0.3432], ["H", 0.3333, 0.5, 0.3432], ["H", 0.5, 0.8333, 0.3432], ["H", 0.6667, 0.6667, 0.3432], ["H", 0.6667, 0.1667, 0.3432], ["H", 0.8333, 0.5, 0.3432], ["H", 0.0, 0.8333, 0.3432], ["H", 1.0, 0.3333, 0.3432], ["Ga", 0.9972, 0.4941, 0.9978], ["Ga", 0.1633, 0.8262, 1.0], ["Ga", 0.0017, 0.0002, 0.0024], ["Ga", 0.1679, 0.3318, 0.0009], ["Ga", 0.3345, 0.6629, 0.998], ["Ga", 0.33, 0.1592, 0.0005], ["Ga", 0.4957, 0.4982, 0.0016], ["Ga", 0.6673, 0.8298, 0.0003], ["Ga", 0.5043, 0.9984, 0.0005], ["Ga", 0.6604, 0.3352, 0.9983], ["Ga", 0.8359, 0.6661, 0.0005], ["Ga", 0.8317, 0.163, 0.0021], ["N", 0.1651, 0.6606, 0.0123], ["N", 0.3329, 0.9929, 0.013], ["N", 0.1687, 0.1643, 0.0151], ["N", 0.332, 0.4998, 0.0147], ["N", 0.5011, 0.831, 0.0136], ["N", 0.4943, 0.3293, 0.0134], ["N", 0.6677, 0.6639, 0.0138], ["N", 0.8322, 0.9964, 0.0145], ["N", 0.6648, 0.1694, 0.0137], ["N", 0.8319, 0.497, 0.0132], ["N", 0.0024, 0.8324, 0.0145], ["N", 0.9993, 0.3312, 0.0136], ["Ga", 0.1665, 0.6652, 0.0548], ["Ga", 0.3331, 0.9988, 0.0554], ["Ga", 0.1674, 0.1669, 0.0562], ["Ga", 0.333, 0.5005, 0.0559], ["Ga", 0.4998, 0.8326, 0.0554], ["Ga", 0.4996, 0.3328, 0.0555], ["Ga", 0.6673, 0.6667, 0.0557], ["Ga", 0.8328, 0.9993, 0.0561], ["Ga", 0.666, 0.1676, 0.0555], ["Ga", 0.8333, 0.4993, 0.0551], ["Ga", 0.0006, 0.833, 0.056], ["Ga", 0.0004, 0.334, 0.0555], ["N", 0.0, 0.5, 0.0694], ["N", 0.1667, 0.8333, 0.0694], ["N", 0.0, 0.0, 0.0694], ["N", 0.1667, 0.3333, 0.0694], ["N", 0.3333, 0.6667, 0.0694], ["N", 0.3333, 0.1667, 0.0694], ["N", 0.5, 0.5, 0.0694], ["N", 0.6667, 0.8333, 0.0694], ["N", 0.5, 0.0, 0.0694], ["N", 0.6667, 0.3333, 0.0694], ["N", 0.8333, 0.6667, 0.0694], ["N", 0.8333, 0.1667, 0.0694], ["Ga", 0.0, 0.5, 0.1114], ["Ga", 0.1667, 0.8333, 0.1114], ["Ga", 0.0, 0.0, 0.1114], ["Ga", 0.1667, 0.3333, 0.1114], ["Ga", 0.3333, 0.6667, 0.1114], ["Ga", 0.3333, 0.1667, 0.1114], ["Ga", 0.5, 0.5, 0.1114], ["Ga", 0.6667, 0.8333, 0.1114], ["Ga", 0.5, 0.0, 0.1114], ["Ga", 0.6667, 0.3333, 0.1114], ["Ga", 0.8333, 0.6667, 0.1114], ["Ga", 0.8333, 0.1667, 0.1114], ["N", 0.1667, 0.6667, 0.1251], ["N", 0.3333, 1.0, 0.1251], ["N", 0.1667, 0.1667, 0.1251], ["N", 0.3333, 0.5, 0.1251], ["N", 0.5, 0.8333, 0.1251], ["N", 0.5, 0.3333, 0.1251], ["N", 0.6667, 0.6667, 0.1251], ["N", 0.8333, 1.0, 0.1251], ["N", 0.6667, 0.1667, 0.1251], ["N", 0.8333, 0.5, 0.1251], ["N", 0.0, 0.8333, 0.1251], ["N", 1.0, 0.3333, 0.1251], ["Ga", 0.1667, 0.6667, 0.167], ["Ga", 0.3333, 1.0, 0.167], ["Ga", 0.1667, 0.1667, 0.167], ["Ga", 0.3333, 0.5, 0.167], ["Ga", 0.5, 0.8333, 0.167], ["Ga", 0.5, 0.3333, 0.167], ["Ga", 0.6667, 0.6667, 0.167], ["Ga", 0.8333, 1.0, 0.167], ["Ga", 0.6667, 0.1667, 0.167], ["Ga", 0.8333, 0.5, 0.167], ["Ga", 0.0, 0.8333, 0.167], ["Ga", 1.0, 0.3333, 0.167], ["N", 0.0, 0.5, 0.1808], ["N", 0.1667, 0.8333, 0.1808], ["N", 0.0, 0.0, 0.1808], ["N", 0.1667, 0.3333, 0.1808], ["N", 0.3333, 0.6667, 0.1808], ["N", 0.3333, 0.1667, 0.1808], ["N", 0.5, 0.5, 0.1808], ["N", 0.6667, 0.8333, 0.1808], ["N", 0.5, 0.0, 0.1808], ["N", 0.6667, 0.3333, 0.1808], ["N", 0.8333, 0.6667, 0.1808], ["N", 0.8333, 0.1667, 0.1808], ["Ga", 0.0, 0.5, 0.2227], ["Ga", 0.1667, 0.8333, 0.2227], ["Ga", 0.0, 0.0, 0.2227], ["Ga", 0.1667, 0.3333, 0.2227], ["Ga", 0.3333, 0.6667, 0.2227], ["Ga", 0.3333, 0.1667, 0.2227], ["Ga", 0.5, 0.5, 0.2227], ["Ga", 0.6667, 0.8333, 0.2227], ["Ga", 0.5, 0.0, 0.2227], ["Ga", 0.6667, 0.3333, 0.2227], ["Ga", 0.8333, 0.6667, 0.2227], ["Ga", 0.8333, 0.1667, 0.2227], ["N", 0.1667, 0.6667, 0.2364], ["N", 0.3333, 1.0, 0.2364], ["N", 0.1667, 0.1667, 0.2364], ["N", 0.3333, 0.5, 0.2364], ["N", 0.5, 0.8333, 0.2364], ["N", 0.5, 0.3333, 0.2364], ["N", 0.6667, 0.6667, 0.2364], ["N", 0.8333, 1.0, 0.2364], ["N", 0.6667, 0.1667, 0.2364], ["N", 0.8333, 0.5, 0.2364], ["N", 0.0, 0.8333, 0.2364], ["N", 1.0, 0.3333, 0.2364], ["H", 0.3333, 1.0, 0.2583], ["H", 0.1667, 0.1667, 0.2583], ["H", 0.3333, 0.5, 0.2583], ["H", 0.5, 0.8333, 0.2583], ["H", 0.6667, 0.6667, 0.2583], ["H", 0.6667, 0.1667, 0.2583], ["H", 0.8333, 0.5, 0.2583], ["H", 0.0, 0.8333, 0.2583], ["H", 1.0, 0.3333, 0.2583], ["Hf", 0.1755, 0.1754, 0.9375], ["Sn", 0.3554, 0.3554, 0.7129], ["N", 0.7162, 0.1745, 0.9099], ["N", 0.1797, 0.6819, 0.6911], ["Hf", 0.6775, 0.9917, 0.9315], ["Sn", 0.4053, 0.6593, 0.8023], ["O", 0.6658, 0.6795, 0.6892], ["N", 0.1925, 0.2913, 0.7416], ["O", 0.509, 0.9937, 0.9598], ["Sn", 0.643, 0.5039, 0.6662], ["N", 0.9212, 0.7157, 0.9044], ["Sn", 0.5014, 0.67, 0.9362], ["O", 0.1533, 0.6817, 0.9002], ["N", 0.8127, 0.6526, 0.7559], ["N", 0.599, 0.5904, 0.9087], ["O", 0.1999, 0.563, 0.8185], ["O", 0.2863, 0.8242, 0.7935], ["O", 0.4817, 0.528, 0.8038], ["Sn", 0.7826, 0.2319, 0.8698], ["O", 0.0987, 0.2233, 0.9035], ["Hf", 0.0803, 0.9832, 0.8213], ["O", 0.8757, 0.1283, 0.858], ["O", 0.7547, 0.8578, 0.8649], ["O", 0.9384, 0.421, 0.8752], ["O", 0.4978, 0.9774, 0.7413], ["N", 0.5116, 0.3216, 0.692], ["O", 0.6865, 0.803, 0.7968], ["O", 0.4844, 0.9967, 0.6411], ["O", 0.6755, 0.8585, 0.7375], ["Sn", 0.1378, 0.5537, 0.8636], ["O", 0.1625, 0.8371, 0.6431], ["O", 0.2668, 0.4908, 0.8742], ["O", 0.8212, 0.187, 0.637], ["N", 0.5267, 0.5122, 0.7346], ["Hf", 0.8088, 0.9802, 0.771], ["O", 0.891, 0.4375, 0.8014], ["N", 0.9872, 0.4769, 0.9563], ["O", 0.1742, 0.1652, 0.6904], ["O", 0.1673, 0.8147, 0.9583], ["Sn", 0.0183, 0.6426, 0.933], ["O", 0.0914, 0.6559, 0.7591], ["O", 0.2576, 0.9679, 0.8431], ["Hf", 0.2913, 0.8057, 0.7517], ["O", 0.6229, 0.1448, 0.6944], ["O", 0.6743, 0.8265, 0.9603], ["Sn", 0.3418, 0.9747, 0.9404], ["O", 0.5273, 0.8309, 0.9128], ["O", 0.1441, 0.1553, 0.8539], ["O", 0.9969, 0.8427, 0.6841], ["O", 0.4377, 0.3446, 0.8513], ["Sn", 0.3526, 0.8332, 0.6684], ["Hf", 0.1741, 0.0172, 0.6673], ["Hf", 0.7331, 0.6427, 0.7985], ["O", 0.8395, 0.9694, 0.9165], ["O", 0.8724, 0.6895, 0.9615], ["Hf", 0.9959, 0.6567, 0.6713], ["O", 0.3492, 0.6637, 0.9593], ["O", 0.015, 0.0092, 0.9632], ["O", 0.0161, 0.0275, 0.641], ["O", 0.916, 0.0067, 0.812], ["Sn", 0.009, 0.8139, 0.7545], ["N", 0.9887, 0.9999, 0.7522], ["O", 0.3463, 0.0132, 0.6872], ["Sn", 0.809, 0.3107, 0.9417], ["O", 0.5054, 0.8359, 0.6932], ["N", 0.6496, 0.3373, 0.9569], ["Sn", 0.4261, 0.9751, 0.8231], ["O", 0.0136, 0.5254, 0.6433], ["O", 0.7049, 0.8596, 0.6394], ["O", 0.6419, 0.4327, 0.7904], ["O", 0.6729, 0.2917, 0.7453], ["O", 0.7452, 0.6011, 0.8401], ["N", 0.9914, 0.7872, 0.8003], ["Sn", 0.556, 0.4175, 0.9327], ["Hf", 0.1464, 0.853, 0.8783], ["O", 0.9983, 0.89, 0.8594], ["Sn", 0.4547, 0.3204, 0.8102], ["Hf", 0.5127, 0.6754, 0.7218], ["Sn", 0.8192, 0.8438, 0.6689], ["O", 0.3181, 0.1252, 0.9602], ["O", 0.3314, 0.972, 0.8999], ["Hf", 0.7143, 0.9577, 0.8321], ["O", 0.7428, 0.097, 0.795], ["N", 0.4944, 0.8334, 0.8277], ["Hf", 0.284, 0.3222, 0.8754], ["O", 0.8293, 0.6656, 0.6431], ["O", 0.3651, 0.2952, 0.9143], ["Sn", 0.6924, 0.4804, 0.7329], ["O", 0.3929, 0.6845, 0.7581], ["O", 0.4945, 0.5074, 0.962], ["N", 0.2241, 0.9511, 0.7434], ["O", 0.659, 0.3455, 0.6402], ["Sn", 0.6761, 0.0098, 0.711], ["O", 0.3238, 0.6695, 0.6421], ["O", 0.3341, 0.147, 0.6398], ["Sn", 0.0117, 0.1686, 0.7209], ["Sn", 0.7529, 0.6826, 0.8768], ["Sn", 0.7111, 0.2719, 0.7881], ["Hf", 0.4726, 0.1283, 0.726], ["Sn", 0.1837, 0.5091, 0.6709], ["O", 0.1489, 0.3481, 0.6407], ["Sn", 0.5167, 0.1773, 0.6618], ["O", 0.2452, 0.1621, 0.8009], ["O", 0.1805, 0.3117, 0.9633], ["O", 0.5027, 0.4997, 0.6403], ["Sn", 0.9089, 0.8514, 0.9356], ["O", 0.8047, 0.1488, 0.9632], ["O", 0.0299, 0.3266, 0.6903], ["Hf", 0.9726, 0.0448, 0.8794], ["O", 0.8308, 0.1361, 0.7405], ["O", 0.6251, 0.0802, 0.8489], ["N", 0.5094, 0.1653, 0.8035], ["O", 0.4053, 0.2372, 0.7468], ["Hf", 0.2075, 0.1271, 0.7593], ["O", 0.0949, 0.6933, 0.8471], ["O", 0.0946, 0.984, 0.9118], ["N", 0.859, 0.0314, 0.6893], ["Hf", 0.0596, 0.6322, 0.8019], ["O", 0.8121, 0.532, 0.6935], ["O", 0.3437, 0.5232, 0.6949], ["Sn", 0.9688, 0.1839, 0.658]]}, "definitions": "The barrier for holes is the channel's valence edge less the insulator's, and that for electrons is the insulator's conduction edge less the channel's. By our own rule, the glass's valence edge passes over one filled level for every 20 anions, which in oxides usually puts it 0.2 to 0.7 eV under the highest, and with nitrogen can put it further. Its conduction edge passes over up to as many empty levels that are spread over fewer than ten atoms.", "notes_on_the_results": {"known_limit": "Against 12 measured cases on GaN and SiC, ten of this method's conduction edges were within about 0.8 eV, as often high as low. MgO's was about 3 eV too low, and that of an oxide of Al and Ti 1.5 eV too high. So a change in the barrier for electrons between insulators was no better than predicting none. "}, "run_times": ["r²SCAN and HSE06 on the channel's crystal (4 atoms): 11 s on 16 vCPUs (Intel Xeon).", "melt, quench and vibrations of the glass with PET-MAD, 6 runs (107 atoms): 2,401 to 2,571 s each on 4 vCPUs (AMD EPYC).", "r²SCAN relaxation of the glass in the DFT code, 6 runs (107 atoms): 187 to 703 s each on 16 vCPUs (Intel Xeon).", "levels of the glass in the DFT code, once with HSE06 and twice with dielectric-dependent PBE0, 6 runs (107 atoms): 375 to 945 s each on 16 vCPUs (AMD EPYC, Intel Xeon).", "melt and quench of the insulator on the channel with PET-MAD, 10 runs (289 atoms): 753 to 5,205 s each on 16 vCPUs (AMD EPYC, Intel Xeon).", "r²SCAN relaxation of the stack in the DFT code, 10 runs (379 atoms): 431 to 2,331 s each on 16 vCPUs (AMD EPYC, Intel Xeon)."]}